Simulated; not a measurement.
{"film": "amorphous In–Ga oxide (In:Ga = 1:1)", "defect": "one added H", "method": "Plane-wave PAW DFT in VASP 6.6.1, with the potentials In_d, Ga_d_GW, Zn, O and H, at 450 eV, in a periodic amorphous cell of about 72 metal atoms, made self-consistent at the one k-point (¼, ¼, ¼). Each run begins with a rough one in PBEsol, which in a charged cell gives a BRMIX warning, as it starts from neutral atoms. Every run is a single point at a structure that r²SCAN relaxed in our DFT code, in a cell that a learned potential had quenched. A defect's structure is a minimum from a search about one site. It needn't be the lowest there, nor its charge the stable one. The cell has one defect for about 100 O, and a uniform background cancels any charge. Its O are matched to the perfect film's by the least movement, which also names any vacant site, and a distance from the defect is from the nearest of that site and its H. r²SCAN and LAK are meta-GGAs, and HSE06 is a screened hybrid. A shift is a core electron's binding energy, as XPS sees it, less its element's mean in the perfect cell. An initial-state shift has no hole, and is that of the depth of r²SCAN's 1s level, for the metals too. A shift with the hole comes from the cost in total energy of taking an electron from one atom's O 1s, In 3d, Ga 2p or Zn 2p shell and out of the cell, while the valence electrons relax, without spin, and the atoms and the other core electrons are held. That cost less the 1s level's depth is set against its mean over eight O, or two atoms of that metal, drawn at random from the perfect cell, and the difference is added to the initial-state shift. A defect's cell is aligned with the perfect one on the levels of the half of the atoms that lie furthest from the defect. The atoms described are any hydroxyl's O, the nearest metal to any H on metal and, where electrons are trapped, the nearby metal or pair of metals whose spheres gain most s electrons in r²SCAN. Beside an H, those must also match the metals that hold the electrons in our DFT code. If that leaves no O or no metal, the most changed one is added, which is that within 4 Å whose 1s level the defect moves most, up or down. In, Ga and Zn count as bonded to O within 2.65, 2.35 and 2.5 Å, and to H within 2.45, 2.2 and 2.25, and H to O within 1.3.", "film's_making": "The film is modelled by 8 cubic, periodic and stoichiometric cells of 180 atoms, with no surface and no hydrogen of their own. A learned potential cooled each from a melt, at 10 K/ps from 1,900 to 700 K, at no pressure. r²SCAN relaxed the cells to zero pressure, though a cube keeps a shear stress of about 1 GPa, and aged them: it put a vacancy (neutral, and +2) or a proton at each O, or a hydride beside each metal atom, relaxed, undid that and relaxed again, and kept any form that was over 0.04 eV lower with no O–O or metal–metal bond. A wider search can still find lower ones. A sputtered or ALD film isn't made so, and its structure may differ.", "known_errors": "An initial-state shift can have the wrong sign beside a defect: in our first 450 or so defects, r²SCAN's hole added 0.4 to 1.0 eV at a hydroxyl, and took 0.3 to 1.0 eV from a metal with trapped electrons, 0.2 ± 0.1 from a hydride's metal and 0.1 ± 0.2 from an O beside a vacancy. Beside a charged defect that was alone, with no free carriers, the shifts would be roughly 0.2 eV higher for each positive charge and lower for each negative one, which can be 100% of them, and that isn't added. The few drawn atoms leave the zero of the shifts with a hole unsure by about 0.04 eV, or 8% of a shift of 0.5 eV. In five defects' cells, a cutoff of 600 eV or four k-points moved r²SCAN's shifts by at most 0.01 eV, or 2% of their mean size. Between gases, such shifts were within about 5% of those of PySCF with all electrons, though each metal had only two or three gases. No larger cell was tried, and no second code has repeated a film.", "lab_check": "Against hydroxyls' measured O 1s shifts in eight crystalline hydroxides and oxyhydroxides, r²SCAN's were 14% (0.16 eV) off on average, mostly too small, which passes our bar of 25%. LAK's and HSE06's were 12% off. In amorphous InGaZnO₄, ZnGa₂O₄ and ZnAl₂O₄, seven separations of O 1s from a metal's line, less the same in that metal's own oxide, were 92% (0.23 eV) off in r²SCAN, which misses that bar, though the sources themselves scatter by 0.1 to 0.3 eV. The shifts of metal–metal bonds in GaSe and InSe had the right sign and were 33% too small, but are too few for a test. No shift at a vacancy or a hydride was checked.", "series": "XPS shifts: added H atoms in amorphous In–Ga oxide (In:Ga = 1:1)", "cell": {"name": "cell 4, site 108", "atoms_with_no_defect": "In36 Ga36 O108", "side_Å": 13.31, "film's_density_g/cm³": 6.02}, "charge": "−1", "hydrogen_is": "H on metal", "atoms_within_4_Å_of_the_defect_or_described_below,_by_their_numbers_in_this_cell,_xyz_in_Å": "H 180: 0.00 0.00 0.00; Ga 65: -0.41 1.60 -0.39; In 6: 0.13 -1.72 1.00; O 118: -2.09 0.88 -1.00; O 142: 1.63 1.94 -0.26; O 144: 2.00 -0.96 1.34; Ga 63: 2.43 0.76 0.90; O 81: -0.90 2.15 1.42; O 157: 0.08 1.34 -2.63; O 108: 0.45 -2.79 -0.86; O 173: 2.49 -0.61 -1.56; O 169: -1.00 -0.68 2.78; O 174: -1.86 -2.26 0.81; In 18: -3.12 -0.94 -0.36; In 1: -1.53 0.00 -2.93; Ga 53: 1.72 -2.21 -2.01; O 84: 1.95 1.58 2.54; O 73: -0.69 3.34 -1.06; O 79: -2.03 -2.00 -2.16; O 154: 0.55 -1.21 -3.40; Ga 37: 0.32 2.38 2.81; In 4: 1.91 0.54 -3.15; O 94: -3.61 0.26 1.41", "about_this_form": ["This form came from a search for H on metal, which usually isn't the lowest at this charge: in r²SCAN a hydroxyl beside a metal–metal bond is often lower."], "atoms": [{"line": "O 1s of atom 118", "is": "the most changed O within 4 Å", "neighbours_(and_how_many_O_each_metal_has)": "Ga at 1.93 Å (5 O), In at 2.18 Å (6 O), In at 2.19 Å (7 O), In at 2.36 Å (6 O)", "from_the_defect_Å": 2.48, "in_the_perfect_film": "Ga at 1.86 Å (5 O), In at 2.28 Å (6 O), In at 2.34 Å (7 O), In at 2.35 Å (6 O)", "moved_from_there_Å": 1.58, "initial-state_shift_in_r²SCAN_eV": -0.54, "of_which_the_change_from_the_perfect_film_eV": -0.52, "shift_with_the_hole_eV": {"r²SCAN": -0.78, "LAK": -0.81, "HSE06": -0.8}}, {"line": "Ga 2p of atom 65", "is": "the nearest metal to an H on metal", "neighbours": "O at 1.89, 1.93, 1.95, 2.07 and 2.31 Å; H at 1.70 Å; nearest metal In at 3.21 Å", "from_the_defect_Å": 1.7, "in_the_perfect_film": "O at 1.86, 1.86, 1.91, 1.94 and 2.22 Å; nearest metal Ga at 3.16 Å", "moved_from_there_Å": 0.21, "initial-state_shift_in_r²SCAN_eV": -0.16, "of_which_the_change_from_the_perfect_film_eV": -0.32, "shift_with_the_hole_eV": {"r²SCAN": -0.38, "LAK": -0.36, "HSE06": -0.4}}], "other_atoms_within_4_Å": {"columns": "the atom (and its neighbours), its distance from the defect in Å, its initial-state shift in r²SCAN, and the change in that from the perfect film, in eV", "rows": ["In 6 (5 O and 1 H, was 6 O) 2.00 -0.02 0.01", "O 142 (InGa2) 2.55 0.04 -0.51", "O 144 (In2Ga) 2.60 -0.35 -0.19", "Ga 63 (4 O) 2.70 -0.02 -0.14", "O 81 (Ga3) 2.73 0.04 -0.11", "O 157 (In3Ga) 2.95 -0.12 -0.17", "O 108 (InGa2) 2.96 -0.08 -0.04", "O 173 (In2Ga) 3.00 -0.47 -0.04", "O 169 (InGa2) 3.03 -0.07 -0.05", "O 174 (In2Ga) 3.03 -0.24 0.03", "In 18 (6 O) 3.28 -0.27 -0.13", "In 1 (7 O) 3.31 0.01 -0.21", "Ga 53 (5 O) 3.45 0.05 -0.04", "O 84 (InGa2) 3.57 -0.01 -0.07", "O 73 (InGa2) 3.58 -0.42 -0.37", "O 79 (In3Ga) 3.58 -0.08 -0.06", "O 154 (In3Ga) 3.65 -0.16 -0.21", "Ga 37 (4 O) 3.70 0.11 -0.01", "In 4 (5 O) 3.72 -0.46 -0.13", "O 94 (InGa2) 3.88 -0.04 -0.29"]}, "initial-state_shifts_in_r²SCAN_of_the_cell's_108_O": {"mean_change_from_the_perfect_film_of_the_14_within_4_Å_eV": -0.19, "greatest_eV": {"here": 0.97, "at_the_same_sites_in_the_perfect_film": 0.99}, "number_over_+0.8_eV": {"here": 1, "at_the_same_sites_in_the_perfect_film": 1}}, "rough_addition_to_the_shifts_beside_the_defect_if_it_were_alone,_with_no_background_or_free_carriers,_as_a_point_charge_in_the_film's_calculated_static_permittivity_eV": -0.2, "mean_seconds_for_one_hole_on_16_vCPUs,_with_the_last_two_starting_from_r²SCAN's_orbitals": {"the start in PBEsol": 326, "r²SCAN": 656, "LAK": 813, "HSE06": 3172}, "run_times": ["r²SCAN ground state, with core levels and field gradients, in VASP, 2 runs (180 to 181 atoms): 421 to 800 s each on 16 vCPUs (AMD EPYC).", "single points with a core hole in r²SCAN, then LAK, then HSE06, in VASP, 2 runs (181 atoms): 4,826 to 5,111 s each on 16 vCPUs (AMD EPYC).", "LAK ground state, with core levels and field gradients, in VASP (181 atoms): 1,380 s on 16 vCPUs (AMD EPYC).", "HSE06 ground state, with core levels and field gradients, in VASP (181 atoms): 5,106 s on 16 vCPUs (AMD EPYC)."]}